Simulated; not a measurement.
{"material": "amorphous La₁O₁.₀₉N₀.₂₇ on GaN", "family": "amorphous insulators on GaN and silicon carbide", "design": {"channel": "GaN", "host": "La", "guest": null, "share": 0.3, "nitrogen": 0.2}, "what": "one periodic stack of amorphous La₁O₁.₀₉N₀.₂₇ and GaN(0001), with two interfaces", "formula": "Ga120La41H18N133O51", "method": "Quenched from the melt with the learned potential PET-MAD, and partly relaxed in r²SCAN with the channel's inner planes held. The barriers use this stack's line-up, HSE06 edges for the channel, and dielectric-dependent PBE0 edges for the vibrating glass. The channel is two mirrored halves, whose backs are capped with hydrogen and face each other across a gap.", "check_against_measurements": {"summary": "Barriers for holes were compared with 18 photoemission values from three groups, mostly of simple oxides on GaN. A change of insulator within one group's values was 0.63 eV off, against 1.03 eV for predicting no change, but among the metal oxides alone it was hardly better than predicting no change. Barriers for electrons failed the same check (1.6 eV off, no better than no change), and oxynitrides, the interface's own dipole and the other properties are unchecked.", "properties": {"barrier for holes": {"bar": "missed, with an error in a change of 0.63 eV, where 0.5 was allowed and predicting no change gives 1.03", "least_change_taken_as_resolved": "0.65 eV"}}, "failed": {"barrier for electrons": "an error in a change of 1.63 eV, against a bar of 0.50 and 1.60 for predicting no change"}}, "known_limit": "Against 12 measured cases on GaN and SiC, ten of this method's conduction edges were within about 0.8 eV, as often high as low. MgO's was about 3 eV too low, and that of an oxide of Al and Ti 1.5 eV too high. So a change in the barrier for electrons between insulators was no better than predicting none.", "caveats": ["By our own rule, a cell is partly crystallised if its cations' strongest Bragg peak is over half a perfect crystal's. Glassy ones have 0.15 to 0.4 of it, and some lie between.", "The hybrid's gaps of these glasses can miss those of real films by about 2 eV either way. Silica's is 9.9 eV against a measured 8.9 (Afanas'ev and Stesmans, 2000), and MgO's barriers on GaN are 2.3 eV for holes and 0.1 for electrons, against a measured 1.2 and 2.8 (Supardan and colleagues, 2019)."], "against_photoemission": "This very pair wasn't compared. In the check's La₂O₃ on GaN, the barrier for holes is 0.97 eV below one group's measured value. Nitrogen moves the valence edge, and this design may miss by another amount.", "quench_ps": 13.8, "partly_crystallised": false, "strongest_bragg_peak_of_the_cations": 0.491, "barriers_ev": {"electrons": 0.518, "holes": -0.465}, "r2scan_gap_at_one_k_point_ev": 1.224, "largest_force_left_ev_angstrom": 0.252, "structure_from_learned_potential": {"lattice_angstrom": [[9.567, 5.524, 0.0], [-9.567, 5.524, 0.0], [0.0, 0.0, 49.581]], "sites_fractional": [["Ga", 0.9934, 0.4854, 0.5696], ["Ga", 0.1698, 0.8269, 0.5655], ["Ga", 0.0094, 0.9984, 0.5662], ["Ga", 0.179, 0.3353, 0.5664], ["Ga", 0.3538, 0.6662, 0.568], ["Ga", 0.3533, 0.1707, 0.5634], ["Ga", 0.5031, 0.5228, 0.5639], ["Ga", 0.6462, 0.8129, 0.5645], ["Ga", 0.4996, 0.0204, 0.5654], ["Ga", 0.6489, 0.3213, 0.5638], ["Ga", 0.8331, 0.6665, 0.567], ["Ga", 0.8327, 0.1541, 0.5671], ["N", 0.1688, 0.6549, 0.5567], ["N", 0.3273, 0.994, 0.5506], ["N", 0.1764, 0.166, 0.554], ["N", 0.33, 0.4992, 0.5503], ["N", 0.4985, 0.8478, 0.5534], ["N", 0.501, 0.35, 0.5515], ["N", 0.6772, 0.669, 0.5501], ["N", 0.8311, 0.9866, 0.5547], ["N", 0.6764, 0.1694, 0.5519], ["N", 0.8289, 0.4933, 0.5557], ["N", 0.0028, 0.8283, 0.5534], ["N", 0.0017, 0.3242, 0.5553], ["Ga", 0.1673, 0.664, 0.5151], ["Ga", 0.3322, 0.9984, 0.5122], ["Ga", 0.1678, 0.1668, 0.5138], ["Ga", 0.3325, 0.4999, 0.5123], ["Ga", 0.4989, 0.8352, 0.5137], ["Ga", 0.5001, 0.3363, 0.5124], ["Ga", 0.6686, 0.6669, 0.512], ["Ga", 0.8329, 0.9978, 0.5143], ["Ga", 0.6684, 0.1664, 0.5128], ["Ga", 0.8334, 0.4999, 0.5145], ["Ga", 0.0, 0.8325, 0.5138], ["Ga", 0.0004, 0.3325, 0.5147], ["N", 0.0, 0.5, 0.5006], ["N", 0.1667, 0.8333, 0.5006], ["N", 0.0, 0.0, 0.5006], ["N", 0.1667, 0.3333, 0.5006], ["N", 0.3333, 0.6667, 0.5006], ["N", 0.3333, 0.1667, 0.5006], ["N", 0.5, 0.5, 0.5006], ["N", 0.6667, 0.8333, 0.5006], ["N", 0.5, 0.0, 0.5006], ["N", 0.6667, 0.3333, 0.5006], ["N", 0.8333, 0.6667, 0.5006], ["N", 0.8333, 0.1667, 0.5006], ["Ga", 0.0, 0.5, 0.4611], ["Ga", 0.1667, 0.8333, 0.4611], ["Ga", 0.0, 0.0, 0.4611], ["Ga", 0.1667, 0.3333, 0.4611], ["Ga", 0.3333, 0.6667, 0.4611], ["Ga", 0.3333, 0.1667, 0.4611], ["Ga", 0.5, 0.5, 0.4611], ["Ga", 0.6667, 0.8333, 0.4611], ["Ga", 0.5, 0.0, 0.4611], ["Ga", 0.6667, 0.3333, 0.4611], ["Ga", 0.8333, 0.6667, 0.4611], ["Ga", 0.8333, 0.1667, 0.4611], ["N", 0.1667, 0.6667, 0.4482], ["N", 0.3333, 1.0, 0.4482], ["N", 0.1667, 0.1667, 0.4482], ["N", 0.3333, 0.5, 0.4482], ["N", 0.5, 0.8333, 0.4482], ["N", 0.5, 0.3333, 0.4482], ["N", 0.6667, 0.6667, 0.4482], ["N", 0.8333, 1.0, 0.4482], ["N", 0.6667, 0.1667, 0.4482], ["N", 0.8333, 0.5, 0.4482], ["N", 0.0, 0.8333, 0.4482], ["N", 1.0, 0.3333, 0.4482], ["Ga", 0.1667, 0.6667, 0.4087], ["Ga", 0.3333, 1.0, 0.4087], ["Ga", 0.1667, 0.1667, 0.4087], ["Ga", 0.3333, 0.5, 0.4087], ["Ga", 0.5, 0.8333, 0.4087], ["Ga", 0.5, 0.3333, 0.4087], ["Ga", 0.6667, 0.6667, 0.4087], ["Ga", 0.8333, 1.0, 0.4087], ["Ga", 0.6667, 0.1667, 0.4087], ["Ga", 0.8333, 0.5, 0.4087], ["Ga", 0.0, 0.8333, 0.4087], ["Ga", 1.0, 0.3333, 0.4087], ["N", 0.0, 0.5, 0.3958], ["N", 0.1667, 0.8333, 0.3958], ["N", 0.0, 0.0, 0.3958], ["N", 0.1667, 0.3333, 0.3958], ["N", 0.3333, 0.6667, 0.3958], ["N", 0.3333, 0.1667, 0.3958], ["N", 0.5, 0.5, 0.3958], ["N", 0.6667, 0.8333, 0.3958], ["N", 0.5, 0.0, 0.3958], ["N", 0.6667, 0.3333, 0.3958], ["N", 0.8333, 0.6667, 0.3958], ["N", 0.8333, 0.1667, 0.3958], ["Ga", 0.0, 0.5, 0.3564], ["Ga", 0.1667, 0.8333, 0.3564], ["Ga", 0.0, 0.0, 0.3564], ["Ga", 0.1667, 0.3333, 0.3564], ["Ga", 0.3333, 0.6667, 0.3564], ["Ga", 0.3333, 0.1667, 0.3564], ["Ga", 0.5, 0.5, 0.3564], ["Ga", 0.6667, 0.8333, 0.3564], ["Ga", 0.5, 0.0, 0.3564], ["Ga", 0.6667, 0.3333, 0.3564], ["Ga", 0.8333, 0.6667, 0.3564], ["Ga", 0.8333, 0.1667, 0.3564], ["N", 0.1667, 0.6667, 0.3435], ["N", 0.3333, 1.0, 0.3435], ["N", 0.1667, 0.1667, 0.3435], ["N", 0.3333, 0.5, 0.3435], ["N", 0.5, 0.8333, 0.3435], ["N", 0.5, 0.3333, 0.3435], ["N", 0.6667, 0.6667, 0.3435], ["N", 0.8333, 1.0, 0.3435], ["N", 0.6667, 0.1667, 0.3435], ["N", 0.8333, 0.5, 0.3435], ["N", 0.0, 0.8333, 0.3435], ["N", 1.0, 0.3333, 0.3435], ["H", 0.3333, 1.0, 0.3229], ["H", 0.1667, 0.1667, 0.3229], ["H", 0.3333, 0.5, 0.3229], ["H", 0.5, 0.8333, 0.3229], ["H", 0.6667, 0.6667, 0.3229], ["H", 0.6667, 0.1667, 0.3229], ["H", 0.8333, 0.5, 0.3229], ["H", 0.0, 0.8333, 0.3229], ["H", 1.0, 0.3333, 0.3229], ["Ga", 0.024, 0.5049, 0.0002], ["Ga", 0.1686, 0.8393, 0.9981], ["Ga", 0.9927, 0.0019, 0.9991], ["Ga", 0.1692, 0.3559, 0.0009], ["Ga", 0.3161, 0.6495, 0.0007], ["Ga", 0.3386, 0.1909, 0.9986], ["Ga", 0.4815, 0.4712, 0.0002], ["Ga", 0.6547, 0.8125, 0.9984], ["Ga", 0.5013, 0.9961, 0.9978], ["Ga", 0.6704, 0.3329, 0.997], ["Ga", 0.8347, 0.6616, 0.0071], ["Ga", 0.837, 0.1713, 0.9997], ["N", 0.1693, 0.68, 0.0147], ["N", 0.335, 0.0104, 0.0093], ["N", 0.1604, 0.1724, 0.0111], ["N", 0.3398, 0.5017, 0.0156], ["N", 0.4918, 0.8229, 0.0109], ["N", 0.5104, 0.3293, 0.0156], ["N", 0.6594, 0.6495, 0.0119], ["N", 0.8213, 0.9914, 0.0113], ["N", 0.6664, 0.164, 0.0115], ["N", 0.8455, 0.4986, 0.0114], ["N", 0.999, 0.8368, 0.0118], ["N", 0.9963, 0.3311, 0.0152], ["Ga", 0.167, 0.6685, 0.0531], ["Ga", 0.3346, 0.0025, 0.0508], ["Ga", 0.1664, 0.168, 0.0517], ["Ga", 0.3343, 0.5003, 0.0539], ["Ga", 0.4984, 0.8321, 0.0515], ["Ga", 0.5016, 0.3328, 0.0534], ["Ga", 0.6634, 0.6643, 0.0528], ["Ga", 0.8315, 0.9993, 0.0516], ["Ga", 0.6664, 0.1665, 0.0514], ["Ga", 0.8343, 0.4964, 0.0524], ["Ga", 0.0025, 0.8359, 0.0528], ["Ga", 0.9993, 0.3325, 0.0535], ["N", 0.0, 0.5, 0.0653], ["N", 0.1667, 0.8333, 0.0653], ["N", 0.0, 0.0, 0.0653], ["N", 0.1667, 0.3333, 0.0653], ["N", 0.3333, 0.6667, 0.0653], ["N", 0.3333, 0.1667, 0.0653], ["N", 0.5, 0.5, 0.0653], ["N", 0.6667, 0.8333, 0.0653], ["N", 0.5, 0.0, 0.0653], ["N", 0.6667, 0.3333, 0.0653], ["N", 0.8333, 0.6667, 0.0653], ["N", 0.8333, 0.1667, 0.0653], ["Ga", 0.0, 0.5, 0.1048], ["Ga", 0.1667, 0.8333, 0.1048], ["Ga", 0.0, 0.0, 0.1048], ["Ga", 0.1667, 0.3333, 0.1048], ["Ga", 0.3333, 0.6667, 0.1048], ["Ga", 0.3333, 0.1667, 0.1048], ["Ga", 0.5, 0.5, 0.1048], ["Ga", 0.6667, 0.8333, 0.1048], ["Ga", 0.5, 0.0, 0.1048], ["Ga", 0.6667, 0.3333, 0.1048], ["Ga", 0.8333, 0.6667, 0.1048], ["Ga", 0.8333, 0.1667, 0.1048], ["N", 0.1667, 0.6667, 0.1177], ["N", 0.3333, 1.0, 0.1177], ["N", 0.1667, 0.1667, 0.1177], ["N", 0.3333, 0.5, 0.1177], ["N", 0.5, 0.8333, 0.1177], ["N", 0.5, 0.3333, 0.1177], ["N", 0.6667, 0.6667, 0.1177], ["N", 0.8333, 1.0, 0.1177], ["N", 0.6667, 0.1667, 0.1177], ["N", 0.8333, 0.5, 0.1177], ["N", 0.0, 0.8333, 0.1177], ["N", 1.0, 0.3333, 0.1177], ["Ga", 0.1667, 0.6667, 0.1571], ["Ga", 0.3333, 1.0, 0.1571], ["Ga", 0.1667, 0.1667, 0.1571], ["Ga", 0.3333, 0.5, 0.1571], ["Ga", 0.5, 0.8333, 0.1571], ["Ga", 0.5, 0.3333, 0.1571], ["Ga", 0.6667, 0.6667, 0.1571], ["Ga", 0.8333, 1.0, 0.1571], ["Ga", 0.6667, 0.1667, 0.1571], ["Ga", 0.8333, 0.5, 0.1571], ["Ga", 0.0, 0.8333, 0.1571], ["Ga", 1.0, 0.3333, 0.1571], ["N", 0.0, 0.5, 0.1701], ["N", 0.1667, 0.8333, 0.1701], ["N", 0.0, 0.0, 0.1701], ["N", 0.1667, 0.3333, 0.1701], ["N", 0.3333, 0.6667, 0.1701], ["N", 0.3333, 0.1667, 0.1701], ["N", 0.5, 0.5, 0.1701], ["N", 0.6667, 0.8333, 0.1701], ["N", 0.5, 0.0, 0.1701], ["N", 0.6667, 0.3333, 0.1701], ["N", 0.8333, 0.6667, 0.1701], ["N", 0.8333, 0.1667, 0.1701], ["Ga", 0.0, 0.5, 0.2095], ["Ga", 0.1667, 0.8333, 0.2095], ["Ga", 0.0, 0.0, 0.2095], ["Ga", 0.1667, 0.3333, 0.2095], ["Ga", 0.3333, 0.6667, 0.2095], ["Ga", 0.3333, 0.1667, 0.2095], ["Ga", 0.5, 0.5, 0.2095], ["Ga", 0.6667, 0.8333, 0.2095], ["Ga", 0.5, 0.0, 0.2095], ["Ga", 0.6667, 0.3333, 0.2095], ["Ga", 0.8333, 0.6667, 0.2095], ["Ga", 0.8333, 0.1667, 0.2095], ["N", 0.1667, 0.6667, 0.2224], ["N", 0.3333, 1.0, 0.2224], ["N", 0.1667, 0.1667, 0.2224], ["N", 0.3333, 0.5, 0.2224], ["N", 0.5, 0.8333, 0.2224], ["N", 0.5, 0.3333, 0.2224], ["N", 0.6667, 0.6667, 0.2224], ["N", 0.8333, 1.0, 0.2224], ["N", 0.6667, 0.1667, 0.2224], ["N", 0.8333, 0.5, 0.2224], ["N", 0.0, 0.8333, 0.2224], ["N", 1.0, 0.3333, 0.2224], ["H", 0.3333, 1.0, 0.243], ["H", 0.1667, 0.1667, 0.243], ["H", 0.3333, 0.5, 0.243], ["H", 0.5, 0.8333, 0.243], ["H", 0.6667, 0.6667, 0.243], ["H", 0.6667, 0.1667, 0.243], ["H", 0.8333, 0.5, 0.243], ["H", 0.0, 0.8333, 0.243], ["H", 1.0, 0.3333, 0.243], ["O", 0.5154, 0.5717, 0.6642], ["O", 0.4527, 0.9477, 0.7995], ["N", 0.169, 0.5073, 0.9729], ["La", 0.0041, 0.6758, 0.6294], ["O", 0.9446, 0.4054, 0.7371], ["O", 0.6416, 0.953, 0.8626], ["La", 0.3529, 0.5345, 0.8139], ["O", 0.5635, 0.319, 0.6481], ["O", 0.2717, 0.0481, 0.7071], ["La", 0.8565, 0.1581, 0.8771], ["La", 0.9535, 0.4074, 0.8168], ["La", 0.2372, 0.0433, 0.7547], ["O", 0.5074, 0.4432, 0.8007], ["O", 0.6484, 0.7723, 0.9615], ["La", 0.0682, 0.0516, 0.6868], ["O", 0.9734, 0.8414, 0.7169], ["O", 0.252, 0.0718, 0.8026], ["O", 0.5801, 0.7127, 0.831], ["O", 0.9108, 0.4179, 0.8633], ["La", 0.9126, 0.5877, 0.7595], ["O", 0.8288, 0.2246, 0.657], ["O", 0.028, 0.0146, 0.6041], ["O", 0.7282, 0.2226, 0.9067], ["O", 0.0661, 0.1061, 0.7631], ["N", 0.8789, 0.1685, 0.8292], ["La", 0.0281, 0.8803, 0.9311], ["La", 0.8349, 0.9046, 0.7521], ["O", 0.4915, 0.1885, 0.8531], ["La", 0.001, 0.6603, 0.872], ["O", 0.1452, 0.8985, 0.6572], ["O", 0.314, 0.3895, 0.7238], ["N", 0.198, 0.095, 0.9191], ["O", 0.9776, 0.6624, 0.8049], ["O", 0.2302, 0.3599, 0.6028], ["La", 0.4025, 0.8745, 0.8695], ["N", 0.6783, 0.3592, 0.9593], ["La", 0.6945, 0.2164, 0.7515], ["La", 0.5028, 0.2286, 0.8063], ["La", 0.7564, 0.6763, 0.6915], ["La", 0.7465, 0.6531, 0.8133], ["N", 0.4217, 0.6959, 0.8961], ["N", 0.3821, 0.3366, 0.9681], ["N", 0.6556, 0.1781, 0.7045], ["O", 0.0445, 0.3086, 0.9091], ["O", 0.4989, 0.3312, 0.9069], ["O", 0.8766, 0.2007, 0.9625], ["La", 0.0666, 0.14, 0.8123], ["La", 0.2094, 0.8306, 0.8123], ["O", 0.2234, 0.2226, 0.6518], ["O", 0.4169, 0.6268, 0.7704], ["La", 0.1426, 0.2412, 0.9435], ["O", 0.1803, 0.8414, 0.6027], ["O", 0.9811, 0.0053, 0.9612], ["O", 0.9335, 0.1205, 0.7135], ["La", 0.8957, 0.4027, 0.9346], ["La", 0.2802, 0.1443, 0.8741], ["La", 0.0494, 0.2866, 0.6342], ["La", 0.8827, 0.3929, 0.6916], ["O", 0.126, 0.364, 0.7921], ["O", 0.3689, 0.9454, 0.9096], ["O", 0.1975, 0.8106, 0.7565], ["La", 0.0973, 0.3127, 0.7455], ["O", 0.1219, 0.4447, 0.6705], ["La", 0.6756, 0.9611, 0.8139], ["La", 0.799, 0.8873, 0.6195], ["La", 0.7323, 0.9866, 0.9421], ["O", 0.1601, 0.8268, 0.9605], ["O", 0.9455, 0.6179, 0.6748], ["N", 0.759, 0.3786, 0.7882], ["N", 0.5098, 0.6629, 0.5921], ["O", 0.819, 0.5621, 0.914], ["La", 0.3384, 0.5553, 0.6918], ["O", 0.8279, 0.6866, 0.605], ["N", 0.8477, 0.9228, 0.6627], ["O", 0.6575, 0.7918, 0.7158], ["La", 0.4324, 0.8195, 0.7537], ["N", 0.2181, 0.6367, 0.8407], ["La", 0.4511, 0.4374, 0.6289], ["La", 0.5033, 0.2573, 0.6962], ["O", 0.1755, 0.8947, 0.8586], ["O", 0.2267, 0.3043, 0.8505], ["La", 0.645, 0.752, 0.8777], ["La", 0.6129, 0.5042, 0.9408], ["La", 0.2433, 0.0547, 0.624], ["O", 0.8254, 0.9343, 0.9043], ["O", 0.1165, 0.6201, 0.9072], ["La", 0.7197, 0.0062, 0.6913], ["O", 0.7664, 0.6095, 0.8588], ["N", 0.4953, 0.1713, 0.5918], ["O", 0.8098, 0.1215, 0.6043], ["O", 0.5103, 0.979, 0.9602], ["La", 0.5301, 0.4786, 0.7524], ["La", 0.707, 0.2557, 0.6237], ["La", 0.1611, 0.8036, 0.6999], ["O", 0.7543, 0.6663, 0.7652], ["La", 0.4487, 0.1405, 0.9376], ["O", 0.68, 0.9939, 0.7615], ["La", 0.3078, 0.7448, 0.9366], ["La", 0.676, 0.3695, 0.8773], ["N", 0.6861, 0.4688, 0.7172], ["La", 0.2081, 0.495, 0.8796], ["O", 0.9505, 0.453, 0.6075], ["O", 0.3388, 0.75, 0.7082], ["O", 0.4711, 0.2205, 0.7554], ["O", 0.851, 0.9062, 0.8015]]}, "structure_after_r2scan": {"lattice_angstrom": [[9.567, 5.524, 0.0], [-9.567, 5.524, 0.0], [0.0, 0.0, 49.581]], "sites_fractional": [["Ga", 0.9919, 0.4887, 0.5694], ["Ga", 0.1698, 0.8325, 0.5663], ["Ga", 0.0061, 0.9997, 0.5666], ["Ga", 0.1752, 0.3359, 0.5663], ["Ga", 0.351, 0.6666, 0.5679], ["Ga", 0.3521, 0.1697, 0.5638], ["Ga", 0.5018, 0.5232, 0.5634], ["Ga", 0.6452, 0.8142, 0.5648], ["Ga", 0.4986, 0.0213, 0.5652], ["Ga", 0.649, 0.3221, 0.5631], ["Ga", 0.8321, 0.6688, 0.5676], ["Ga", 0.8282, 0.1568, 0.5676], ["N", 0.1679, 0.6586, 0.5569], ["N", 0.3266, 0.9949, 0.5502], ["N", 0.1752, 0.167, 0.5542], ["N", 0.3285, 0.4999, 0.5503], ["N", 0.4969, 0.8476, 0.5534], ["N", 0.4994, 0.3503, 0.5515], ["N", 0.6759, 0.6704, 0.5502], ["N", 0.8287, 0.9895, 0.555], ["N", 0.6742, 0.1699, 0.5511], ["N", 0.8277, 0.4958, 0.5553], ["N", 0.0013, 0.8305, 0.5535], ["N", 0.999, 0.326, 0.5552], ["Ga", 0.1674, 0.6649, 0.5154], ["Ga", 0.3321, 0.9983, 0.5122], ["Ga", 0.1679, 0.1669, 0.5141], ["Ga", 0.3321, 0.4998, 0.5123], ["Ga", 0.4989, 0.8354, 0.5138], ["Ga", 0.4997, 0.3362, 0.5125], ["Ga", 0.6688, 0.6672, 0.5122], ["Ga", 0.8325, 0.9983, 0.5146], ["Ga", 0.6682, 0.1663, 0.5126], ["Ga", 0.8332, 0.5004, 0.5146], ["Ga", 0.0001, 0.8329, 0.5142], ["Ga", 0.9997, 0.3325, 0.5149], ["N", 0.0, 0.5, 0.5006], ["N", 0.1667, 0.8333, 0.5006], ["N", 0.0, 0.0, 0.5006], ["N", 0.1667, 0.3333, 0.5006], ["N", 0.3333, 0.6667, 0.5006], ["N", 0.3333, 0.1667, 0.5006], ["N", 0.5, 0.5, 0.5006], ["N", 0.6667, 0.8333, 0.5006], ["N", 0.5, 0.0, 0.5006], ["N", 0.6667, 0.3333, 0.5006], ["N", 0.8333, 0.6667, 0.5006], ["N", 0.8333, 0.1667, 0.5006], ["Ga", 0.0, 0.5, 0.4611], ["Ga", 0.1667, 0.8333, 0.4611], ["Ga", 0.0, 0.0, 0.4611], ["Ga", 0.1667, 0.3333, 0.4611], ["Ga", 0.3333, 0.6667, 0.4611], ["Ga", 0.3333, 0.1667, 0.4611], ["Ga", 0.5, 0.5, 0.4611], ["Ga", 0.6667, 0.8333, 0.4611], ["Ga", 0.5, 0.0, 0.4611], ["Ga", 0.6667, 0.3333, 0.4611], ["Ga", 0.8333, 0.6667, 0.4611], ["Ga", 0.8333, 0.1667, 0.4611], ["N", 0.1667, 0.6667, 0.4482], ["N", 0.3333, 1.0, 0.4482], ["N", 0.1667, 0.1667, 0.4482], ["N", 0.3333, 0.5, 0.4482], ["N", 0.5, 0.8333, 0.4482], ["N", 0.5, 0.3333, 0.4482], ["N", 0.6667, 0.6667, 0.4482], ["N", 0.8333, 1.0, 0.4482], ["N", 0.6667, 0.1667, 0.4482], ["N", 0.8333, 0.5, 0.4482], ["N", 0.0, 0.8333, 0.4482], ["N", 1.0, 0.3333, 0.4482], ["Ga", 0.1667, 0.6667, 0.4087], ["Ga", 0.3333, 1.0, 0.4087], ["Ga", 0.1667, 0.1667, 0.4087], ["Ga", 0.3333, 0.5, 0.4087], ["Ga", 0.5, 0.8333, 0.4087], ["Ga", 0.5, 0.3333, 0.4087], ["Ga", 0.6667, 0.6667, 0.4087], ["Ga", 0.8333, 1.0, 0.4087], ["Ga", 0.6667, 0.1667, 0.4087], ["Ga", 0.8333, 0.5, 0.4087], ["Ga", 0.0, 0.8333, 0.4087], ["Ga", 1.0, 0.3333, 0.4087], ["N", 0.0, 0.5, 0.3958], ["N", 0.1667, 0.8333, 0.3958], ["N", 0.0, 0.0, 0.3958], ["N", 0.1667, 0.3333, 0.3958], ["N", 0.3333, 0.6667, 0.3958], ["N", 0.3333, 0.1667, 0.3958], ["N", 0.5, 0.5, 0.3958], ["N", 0.6667, 0.8333, 0.3958], ["N", 0.5, 0.0, 0.3958], ["N", 0.6667, 0.3333, 0.3958], ["N", 0.8333, 0.6667, 0.3958], ["N", 0.8333, 0.1667, 0.3958], ["Ga", 0.0, 0.5, 0.3564], ["Ga", 0.1667, 0.8333, 0.3564], ["Ga", 0.0, 0.0, 0.3564], ["Ga", 0.1667, 0.3333, 0.3564], ["Ga", 0.3333, 0.6667, 0.3564], ["Ga", 0.3333, 0.1667, 0.3564], ["Ga", 0.5, 0.5, 0.3564], ["Ga", 0.6667, 0.8333, 0.3564], ["Ga", 0.5, 0.0, 0.3564], ["Ga", 0.6667, 0.3333, 0.3564], ["Ga", 0.8333, 0.6667, 0.3564], ["Ga", 0.8333, 0.1667, 0.3564], ["N", 0.1667, 0.6667, 0.3435], ["N", 0.3333, 1.0, 0.3435], ["N", 0.1667, 0.1667, 0.3435], ["N", 0.3333, 0.5, 0.3435], ["N", 0.5, 0.8333, 0.3435], ["N", 0.5, 0.3333, 0.3435], ["N", 0.6667, 0.6667, 0.3435], ["N", 0.8333, 1.0, 0.3435], ["N", 0.6667, 0.1667, 0.3435], ["N", 0.8333, 0.5, 0.3435], ["N", 0.0, 0.8333, 0.3435], ["N", 1.0, 0.3333, 0.3435], ["H", 0.3333, 1.0, 0.3229], ["H", 0.1667, 0.1667, 0.3229], ["H", 0.3333, 0.5, 0.3229], ["H", 0.5, 0.8333, 0.3229], ["H", 0.6667, 0.6667, 0.3229], ["H", 0.6667, 0.1667, 0.3229], ["H", 0.8333, 0.5, 0.3229], ["H", 0.0, 0.8333, 0.3229], ["H", 1.0, 0.3333, 0.3229], ["Ga", 0.0299, 0.5067, 0.9993], ["Ga", 0.1676, 0.8409, 0.9997], ["Ga", 0.9927, 0.0023, 0.9983], ["Ga", 0.186, 0.3568, 0.9987], ["Ga", 0.3164, 0.6544, 0.0008], ["Ga", 0.3327, 0.1911, 0.9994], ["Ga", 0.4803, 0.4766, 0.0014], ["Ga", 0.6538, 0.8151, 0.9991], ["Ga", 0.5009, 0.0013, 0.9974], ["Ga", 0.6685, 0.3378, 0.9969], ["Ga", 0.8352, 0.6616, 0.0066], ["Ga", 0.8402, 0.1778, 0.9996], ["N", 0.1691, 0.6814, 0.0153], ["N", 0.3358, 0.0128, 0.0101], ["N", 0.1565, 0.1664, 0.0128], ["N", 0.3407, 0.5097, 0.0165], ["N", 0.4921, 0.8281, 0.011], ["N", 0.5079, 0.3316, 0.0155], ["N", 0.6608, 0.6524, 0.0122], ["N", 0.8213, 0.9942, 0.0109], ["N", 0.6677, 0.1689, 0.0113], ["N", 0.8471, 0.4992, 0.0113], ["N", 0.9969, 0.8372, 0.0123], ["N", 0.0064, 0.3337, 0.0141], ["Ga", 0.1667, 0.6682, 0.0533], ["Ga", 0.3349, 0.0032, 0.0508], ["Ga", 0.1652, 0.167, 0.0518], ["Ga", 0.3332, 0.5005, 0.0541], ["Ga", 0.4978, 0.8324, 0.0512], ["Ga", 0.5012, 0.3325, 0.0533], ["Ga", 0.6638, 0.6645, 0.0526], ["Ga", 0.8319, 0.9999, 0.0511], ["Ga", 0.6665, 0.167, 0.051], ["Ga", 0.8352, 0.4967, 0.052], ["Ga", 0.002, 0.8362, 0.0526], ["Ga", 0.0011, 0.3329, 0.0525], ["N", 0.0, 0.5, 0.0653], ["N", 0.1667, 0.8333, 0.0653], ["N", 0.0, 0.0, 0.0653], ["N", 0.1667, 0.3333, 0.0653], ["N", 0.3333, 0.6667, 0.0653], ["N", 0.3333, 0.1667, 0.0653], ["N", 0.5, 0.5, 0.0653], ["N", 0.6667, 0.8333, 0.0653], ["N", 0.5, 0.0, 0.0653], ["N", 0.6667, 0.3333, 0.0653], ["N", 0.8333, 0.6667, 0.0653], ["N", 0.8333, 0.1667, 0.0653], ["Ga", 0.0, 0.5, 0.1048], ["Ga", 0.1667, 0.8333, 0.1048], ["Ga", 0.0, 0.0, 0.1048], ["Ga", 0.1667, 0.3333, 0.1048], ["Ga", 0.3333, 0.6667, 0.1048], ["Ga", 0.3333, 0.1667, 0.1048], ["Ga", 0.5, 0.5, 0.1048], ["Ga", 0.6667, 0.8333, 0.1048], ["Ga", 0.5, 0.0, 0.1048], ["Ga", 0.6667, 0.3333, 0.1048], ["Ga", 0.8333, 0.6667, 0.1048], ["Ga", 0.8333, 0.1667, 0.1048], ["N", 0.1667, 0.6667, 0.1177], ["N", 0.3333, 1.0, 0.1177], ["N", 0.1667, 0.1667, 0.1177], ["N", 0.3333, 0.5, 0.1177], ["N", 0.5, 0.8333, 0.1177], ["N", 0.5, 0.3333, 0.1177], ["N", 0.6667, 0.6667, 0.1177], ["N", 0.8333, 1.0, 0.1177], ["N", 0.6667, 0.1667, 0.1177], ["N", 0.8333, 0.5, 0.1177], ["N", 0.0, 0.8333, 0.1177], ["N", 1.0, 0.3333, 0.1177], ["Ga", 0.1667, 0.6667, 0.1571], ["Ga", 0.3333, 1.0, 0.1571], ["Ga", 0.1667, 0.1667, 0.1571], ["Ga", 0.3333, 0.5, 0.1571], ["Ga", 0.5, 0.8333, 0.1571], ["Ga", 0.5, 0.3333, 0.1571], ["Ga", 0.6667, 0.6667, 0.1571], ["Ga", 0.8333, 1.0, 0.1571], ["Ga", 0.6667, 0.1667, 0.1571], ["Ga", 0.8333, 0.5, 0.1571], ["Ga", 0.0, 0.8333, 0.1571], ["Ga", 1.0, 0.3333, 0.1571], ["N", 0.0, 0.5, 0.1701], ["N", 0.1667, 0.8333, 0.1701], ["N", 0.0, 0.0, 0.1701], ["N", 0.1667, 0.3333, 0.1701], ["N", 0.3333, 0.6667, 0.1701], ["N", 0.3333, 0.1667, 0.1701], ["N", 0.5, 0.5, 0.1701], ["N", 0.6667, 0.8333, 0.1701], ["N", 0.5, 0.0, 0.1701], ["N", 0.6667, 0.3333, 0.1701], ["N", 0.8333, 0.6667, 0.1701], ["N", 0.8333, 0.1667, 0.1701], ["Ga", 0.0, 0.5, 0.2095], ["Ga", 0.1667, 0.8333, 0.2095], ["Ga", 0.0, 0.0, 0.2095], ["Ga", 0.1667, 0.3333, 0.2095], ["Ga", 0.3333, 0.6667, 0.2095], ["Ga", 0.3333, 0.1667, 0.2095], ["Ga", 0.5, 0.5, 0.2095], ["Ga", 0.6667, 0.8333, 0.2095], ["Ga", 0.5, 0.0, 0.2095], ["Ga", 0.6667, 0.3333, 0.2095], ["Ga", 0.8333, 0.6667, 0.2095], ["Ga", 0.8333, 0.1667, 0.2095], ["N", 0.1667, 0.6667, 0.2224], ["N", 0.3333, 1.0, 0.2224], ["N", 0.1667, 0.1667, 0.2224], ["N", 0.3333, 0.5, 0.2224], ["N", 0.5, 0.8333, 0.2224], ["N", 0.5, 0.3333, 0.2224], ["N", 0.6667, 0.6667, 0.2224], ["N", 0.8333, 1.0, 0.2224], ["N", 0.6667, 0.1667, 0.2224], ["N", 0.8333, 0.5, 0.2224], ["N", 0.0, 0.8333, 0.2224], ["N", 1.0, 0.3333, 0.2224], ["H", 0.3333, 1.0, 0.243], ["H", 0.1667, 0.1667, 0.243], ["H", 0.3333, 0.5, 0.243], ["H", 0.5, 0.8333, 0.243], ["H", 0.6667, 0.6667, 0.243], ["H", 0.6667, 0.1667, 0.243], ["H", 0.8333, 0.5, 0.243], ["H", 0.0, 0.8333, 0.243], ["H", 1.0, 0.3333, 0.243], ["O", 0.5028, 0.5951, 0.664], ["O", 0.3953, 0.926, 0.7986], ["N", 0.1756, 0.5235, 0.972], ["La", 0.0085, 0.6867, 0.6298], ["O", 0.9192, 0.4381, 0.7376], ["O", 0.59, 0.9683, 0.8612], ["La", 0.3197, 0.553, 0.8126], ["O", 0.5194, 0.3141, 0.6453], ["O", 0.2397, 0.0683, 0.7074], ["La", 0.8037, 0.1675, 0.8772], ["La", 0.9087, 0.4158, 0.8171], ["La", 0.2054, 0.0638, 0.7548], ["O", 0.477, 0.473, 0.799], ["O", 0.6364, 0.7697, 0.9623], ["La", 0.046, 0.0858, 0.6885], ["O", 0.943, 0.8492, 0.7204], ["O", 0.2095, 0.081, 0.8035], ["O", 0.5435, 0.7358, 0.8287], ["O", 0.8683, 0.4266, 0.8652], ["La", 0.9028, 0.6418, 0.7545], ["O", 0.8143, 0.2487, 0.6578], ["O", 0.0201, 0.0215, 0.6039], ["O", 0.6749, 0.2352, 0.9083], ["O", 0.0397, 0.1339, 0.7616], ["N", 0.8485, 0.1832, 0.8306], ["La", 0.0675, 0.8989, 0.9286], ["La", 0.8008, 0.9299, 0.7513], ["O", 0.4526, 0.2031, 0.8541], ["La", 0.9679, 0.6725, 0.8727], ["O", 0.1362, 0.9116, 0.6562], ["O", 0.2827, 0.4039, 0.7207], ["N", 0.1832, 0.1211, 0.9154], ["O", 0.9341, 0.6718, 0.8008], ["O", 0.2186, 0.3658, 0.6026], ["La", 0.353, 0.8805, 0.8702], ["N", 0.6653, 0.3774, 0.9601], ["La", 0.6641, 0.2444, 0.7517], ["La", 0.4639, 0.2557, 0.8069], ["La", 0.7329, 0.6993, 0.6906], ["La", 0.7147, 0.6801, 0.8117], ["N", 0.3845, 0.7019, 0.895], ["N", 0.3461, 0.3423, 0.9728], ["N", 0.6159, 0.1917, 0.7024], ["O", 0.0053, 0.3162, 0.9083], ["O", 0.4869, 0.3675, 0.909], ["O", 0.8701, 0.2099, 0.9623], ["La", 0.0298, 0.1587, 0.8108], ["La", 0.164, 0.841, 0.8123], ["O", 0.1953, 0.2364, 0.6539], ["O", 0.3565, 0.6185, 0.7664], ["La", 0.1187, 0.2474, 0.9415], ["O", 0.1838, 0.8594, 0.603], ["O", 0.9842, 0.0068, 0.9605], ["O", 0.9006, 0.1478, 0.7137], ["La", 0.8757, 0.4188, 0.9325], ["La", 0.2398, 0.1605, 0.8704], ["La", 0.0318, 0.312, 0.6339], ["La", 0.8398, 0.4125, 0.6929], ["O", 0.0867, 0.3823, 0.7922], ["O", 0.3177, 0.942, 0.9125], ["O", 0.158, 0.8251, 0.7553], ["La", 0.0792, 0.3502, 0.746], ["O", 0.1208, 0.4916, 0.6651], ["La", 0.6379, 0.9872, 0.8132], ["La", 0.7943, 0.9019, 0.6206], ["La", 0.7263, 0.9893, 0.9438], ["O", 0.1575, 0.8296, 0.9627], ["O", 0.9196, 0.6396, 0.6742], ["N", 0.6977, 0.3464, 0.7939], ["N", 0.5067, 0.6628, 0.5922], ["O", 0.7984, 0.5796, 0.9138], ["La", 0.321, 0.5827, 0.6904], ["O", 0.8274, 0.6896, 0.6052], ["N", 0.8326, 0.9485, 0.6635], ["O", 0.624, 0.8063, 0.7152], ["La", 0.395, 0.831, 0.7537], ["N", 0.1665, 0.6571, 0.8438], ["La", 0.4329, 0.4602, 0.6286], ["La", 0.4669, 0.2744, 0.6952], ["O", 0.1322, 0.9107, 0.8607], ["O", 0.2082, 0.3403, 0.8469], ["La", 0.6054, 0.7688, 0.8756], ["La", 0.6078, 0.5342, 0.941], ["La", 0.2343, 0.0764, 0.6257], ["O", 0.7756, 0.9568, 0.9013], ["O", 0.0844, 0.6328, 0.9095], ["La", 0.6903, 0.0288, 0.691], ["O", 0.7318, 0.6305, 0.8579], ["N", 0.4947, 0.1696, 0.5909], ["O", 0.7962, 0.1301, 0.6047], ["O", 0.5096, 0.9886, 0.9598], ["La", 0.4989, 0.5017, 0.7506], ["La", 0.6836, 0.2632, 0.6248], ["La", 0.1364, 0.8253, 0.6991], ["O", 0.7217, 0.6876, 0.7638], ["La", 0.4659, 0.1638, 0.934], ["O", 0.6395, 0.0139, 0.7606], ["La", 0.293, 0.7432, 0.9373], ["La", 0.6397, 0.3951, 0.8759], ["N", 0.6629, 0.4862, 0.7153], ["La", 0.1664, 0.5011, 0.8783], ["O", 0.9511, 0.4622, 0.6069], ["O", 0.3067, 0.7673, 0.7081], ["O", 0.4387, 0.2445, 0.7556], ["O", 0.814, 0.929, 0.7997]]}, "definitions": "The barrier for holes is the channel's valence edge less the insulator's, and that for electrons is the insulator's conduction edge less the channel's. By our own rule, the glass's valence edge passes over one filled level for every 20 anions, which in oxides usually puts it 0.2 to 0.7 eV under the highest, and with nitrogen can put it further. Its conduction edge passes over up to as many empty levels that are spread over fewer than ten atoms.", "run_times": ["r²SCAN and HSE06 on the channel's crystal (4 atoms): 11 s on 16 vCPUs (Intel Xeon).", "melt, quench and vibrations of the glass with PET-MAD, 6 runs (92 atoms): 1,346 to 2,414 s each on 4 vCPUs (AMD EPYC).", "r²SCAN relaxation of the glass in the DFT code, 6 runs (92 atoms): 142 to 926 s each on 16 vCPUs (AMD EPYC, Intel Xeon).", "levels of the glass in the DFT code, once with HSE06 and twice with dielectric-dependent PBE0, 6 runs (92 atoms): 283 to 610 s each on 16 vCPUs (AMD EPYC, Intel Xeon).", "melt and quench of the insulator on the channel with PET-MAD, 10 runs (273 atoms): 630 to 2,252 s each on 16 vCPUs (AMD EPYC, Intel Xeon).", "r²SCAN relaxation of the stack in the DFT code, 10 runs (363 atoms): 687 to 2,094 s each on 16 vCPUs (AMD EPYC, Intel Xeon)."]}